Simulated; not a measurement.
{"formula": "FeInO3", "space_group": "Pnma", "property": "refractive index and optical absorption", "method": {"name": "r²SCAN+U by independent particles, moved to HSE06's gap, without excitons, local fields, phonons or spin–orbit coupling", "program": "dft", "known_error": "We have no test on magnets, and in our tests on 54 other crystals with direct gaps over 1.2 eV, it missed the refractive index measured below the gap by 3% on average."}, "notes": ["In a magnet one shift for all transitions is crude, and those within an ion's own shell, which colour many such crystals, are missing.", "Spin–orbit coupling, which is left out, may change the gap and this spectrum.", "The onsets share the error of HSE06's gap. In our tests on 44 magnetic insulators of 3d metals, HSE06 missed the measured gap, mostly an edge of absorption, by 0.7 eV on average, and was usually too wide.", "The remaining notes are on the crystal's structure and ground state.", "In our tests on oxides, the gap in r²SCAN with a U missed measured ones by 0.5 eV on average, and was about as often too wide as too narrow.", "r²SCAN+U can choose the wrong magnetic order, or give one to a crystal that really has none."], "structure": {"cell": {"a": 5.408, "b": 7.745, "c": 5.181}, "sites": [["Fe", "4a", 0, 0, 0], ["In", "4c", 0.0618, 0.25, 0.4769], ["O", "4c", 0.4368, 0.25, 0.6313], ["O", "8d", 0.1954, 0.5704, 0.6922]], "relaxed_in": "r²SCAN+U (U = 2.5 eV on Fe)", "starting_structure": "a calculated one from the Alexandria database"}, "values": {"refractive_index_at_long_wavelengths": 2.24, "electronic_permittivity": 5.04, "refractive_index_at_589_nm": 2.35, "refractive_index_at_589_nm_by_polarisation": {"along a": 2.37, "along b": 2.32, "along c": 2.35}, "birefringence_at_long_wavelengths": 0.048, "birefringence_at_589_nm": 0.049, "abbe_number": 15, "onset_of_direct_absorption_at_1_per_μm_eV": 3.6, "onset_above_band_gap_eV": 0.61, "onset_of_direct_absorption_at_10_per_μm_eV": 3.79, "direct_absorption_at_589_nm_per_μm": 0, "efficiency_of_an_ideal_solar_cell_0.5_μm_thick_by_direct_absorption_percent": 0.8}, "ground_state": {"method": "r²SCAN+U", "program": "dft", "energy_above_hull_meV_per_atom": 59, "magnetic_order": "antiferromagnetic"}, "notes_on_the_results": {"notes": ["Every transition is moved up by 0.94 eV, which makes the least direct gap 3.42 eV, as in HSE06. The band gap in HSE06 is 2.99 eV, and without phonons nothing is absorbed between the two.", "The transition across r²SCAN+U's least direct gap, at Γ, is forbidden or nearly so: its Kane energy 2|p|²/m is under 0.01 eV. The first transition at that point whose mean Kane energy is 1 eV or more lies 0.46 eV higher.", "Some polarisation reaches 1 per μm at 3.57 eV, and at 3.68 eV all of them do, a spread of 0.11 eV. By axis, it is first reached at 3.59 eV along a, 3.68 eV along b and 3.57 eV along c.", "Up to 10 eV, the mean ε₂, smoothed by 0.1 eV, has peaks of 3.9 at 4.0 eV and 8.4 at 5.0 eV.", "Sunlight (AM1.5G) offers 1.9 mA/cm² above the band gap of 2.99 eV, of which a film 500 nm thick on a mirror, with no reflection at its front, absorbs 0.3 by direct transitions. With only the radiative loss of a perfect absorber with that gap, a film's efficiency would be 0.8%. With so indirect a gap a real film also absorbs with a phonon's help, as silicon does, and could be far more efficient.", "The remaining notes are on the crystal's structure and ground state.", "Another structure of this formula, a measured one (COD 2009424) in space group P6_3/mmc, lies 47 meV per atom below the crystal."]}, "run_times": {"this_property": ["HSE06 single point with band energies (20 atoms, 32 k-points, bands at 3 k-points, spin-polarised): 89 s on 16 vCPUs (Intel Xeon).", "r²SCAN+U single point with independent-particle optics (20 atoms, 200 k-points, 100-point k-mesh for the optics, 166 bands, k·p interpolation between the k-points, spin-polarised): 55 s on 16 vCPUs (AMD EPYC).", "r²SCAN+U single point with independent-particle optics (20 atoms, 200 k-points, 1 k-point for the optics, 47 empty bands, spin-polarised): 56 s on 16 vCPUs (Intel Xeon).", "Together these used 53 vCPU-minutes."]}}